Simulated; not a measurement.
{"material": "amorphous Al₃O₃N", "defect": "Cl in place of N", "method": "These results are calculated by density functional theory, in the hybrid HSE06 unless a key names another functional. The film is modelled by 6 periodic cells, with no surface, which were chosen from 12 for a low energy and a wide gap. First the learned potential PET-MAD-S 1.6 quenched them from the melt at about 60 K/ps, with springs to keep hot anions from pairing. r²SCAN then aged each by keeping whichever of over 100 local disturbances lowered it, and r²SCAN+rVV10 relaxed it to zero stress. Plain r²SCAN then relaxed its atoms once more. Each site is a random N atom of a cell. The film only relaxes about the defect, and isn't melted or annealed with it, so an impurity that was there during growth may be bonded otherwise. Our plane-wave PAW DFT code relaxed each charge at fixed volume and spin, first in r²SCAN (500 eV) from distorted starts and from the neighbouring charges' structures, and then in HSE06 (450 eV) from the best of those, at the k-point (¼, ¼, ¼), with Γ too for the band edges. Spin–orbit coupling and zero-point motion are left out. Charged cells have Kumagai and Oba's correction, and vertical levels that of Gake et al., both in our own code, with the film's dielectric constants from perturbation theory in r²SCAN, at Γ in one to three of its cells.", "known_error": "In our tests, mostly on vacancies, H and main-group guests in oxides and nitrides, a site's thermodynamic level in HSE06 moved by 0.05 eV in VASP at the same structures (root mean square), by 0.2 in a cell four times as large, and by 0.2 with 60% more starts, which moved a mean of six sites by 0.1. Most hardly moved, and a few by 1 eV or more. Those starts moved HSE06's vertical levels by 0.4 eV, and formation energies in both HSE06 and r²SCAN by 0.2, apart from two sites in Si₃N₄. Where we compared them, HSE06's gaps of such cells lay from about 1.5 eV under measured ones (SiO₂ and AlN) to about 1 over (Nb₂O₅), so whether a level near an edge is in a real film's gap isn't settled.", "check_against_measurements": "We found no measured level of an identified defect in an amorphous nitride. In HSE06, eleven vertical levels in amorphous oxides were 0.9 eV from measured absorption, photoemission and detrapping energies (root mean square), which misses our bar of 0.6, though an absorption also has the attraction that these leave out. The error in a change was 1.2 eV, against 2.1 for predicting none. HSE06's thermodynamic levels in two silicate glasses failed against redox potentials in melts: under 80% of pairs were in order, and changes were worse than predicting none. A melt compensates each charge and these cells don't, and the errors follow the defect's charge, by about 1 eV for each unit.", "warnings": [], "definitions": "A level is the Fermi level at which two relaxed charges are equal in energy, whatever barrier lies between them. A vertical level keeps the atoms of its first charge, and has no attraction between electron and hole. Each method's edges are its own highest filled and lowest empty levels of the same cell with nothing added. They can be tail states, and they and the film's own traps can lie on the miscoordinated atoms that a fast quench leaves. U is the level at which a charge gains an electron less that at which it loses one. It is given only at sites where every carrier is on or beside the defect, so its mean needn't be the difference of the mean levels. A carrier counts as spread if under about half of it lies in a sphere of 15 atoms' volume. So small a cell can't hold a shallow, hydrogen-like state. A state with no unpaired electron is spin-restricted. Each method has its own state of each charge, which is the lowest that it found, except that one with a spread carrier has to be 0.7 eV lower to count, and one with a carrier trapped elsewhere 0.5 eV. Charges that weren't tried can be lower, as the film itself can trap further carriers. A bond is any contact within 0.45 Å of the covalent radii's sum that no third atom bridges at over 80°. Formation energies have the Fermi level at the method's own valence edge, and exchange atoms with Cl₂ molecules and N₂ molecules. They leave out what the glass itself gained, where undoing the defect shows a gain. An atom's spin or share is that in its Voronoi cell.", "charges_tried": ["+2", "+1", "0", "−1"], "site": "1 of 6", "place_angstrom": [6.42, 7.02, 2.15], "bonds_of_the_N_that_was_there_in_r2scan": "Al at 1.85, Al at 1.86, Al at 1.88, Al at 1.89 Å", "the_host_cells_atoms_by_number_of_bonds_in_r2scan": {"Al": {"4": 28, "5": 18, "6": 2}, "N": {"4": 16}, "O": {"3": 42, "4": 6}}, "structure_before_relaxing_made_from_the_r2scan_host": {"lattice_angstrom": [[10.774, 0.157, -0.122], [0.156, 10.521, -0.106], [-0.125, -0.107, 10.393]], "positions_angstrom": {"Al1": [5.99, 8.97, 6.45], "Al2": [10.01, 6.45, 3.83], "Al3": [9.03, 1.43, 5.79], "Al4": [8.91, 4.78, 9.29], "Al5": [5.64, 1.36, 5.29], "Al6": [7.68, 0.82, 0.96], "Al7": [2.91, 2.69, 2.61], "Al8": [1.27, 5.14, 8.08], "Al9": [4.89, 2.21, 9.53], "Al10": [9.44, 9.03, 2.05], "Al11": [3.37, 8.53, 4.75], "Al12": [6.07, 7.65, 3.89], "Al13": [5.68, 3.26, 1.41], "Al14": [7.52, 6.14, 5.97], "Al15": [10.36, 1.23, 1.78], "Al16": [0.39, 3.53, 4.42], "Al17": [7.42, 10.26, 3.69], "Al18": [6.94, 5.5, 3.08], "Al19": [7.24, 8.26, 1.04], "Al20": [1.81, 1.63, 10.02], "Al21": [9.11, 9.63, 8.13], "Al22": [4.69, 8.65, 9.72], "Al23": [5.06, 0.33, 1.96], "Al24": [8.85, 3.89, 2.1], "Al25": [1.78, 0.96, 4.71], "Al26": [5.54, 5.31, 9.24], "Al27": [4.84, 6.03, 6.11], "Al28": [10.25, 7.15, 7.22], "Al29": [6.33, 3.28, 6.9], "Al30": [2.38, 6.76, 10.2], "Al31": [2.74, 8.06, 7.6], "Al32": [7.39, 7.44, 8.73], "Al33": [1.24, 9.18, -0.06], "Al34": [1.91, 7.12, 2.56], "Al35": [1.87, 6.08, 5.5], "Al36": [10.3, 6.59, 0.78], "Al37": [6.49, 0.01, 8.87], "Al38": [3.19, 3.37, 5.77], "Al39": [1.0, 2.23, 6.86], "Al40": [0.38, 3.56, 1.07], "Al41": [0.56, 10.11, 7.22], "Al42": [9.68, 1.63, 9.02], "Al43": [9.36, 4.03, 6.96], "Al44": [2.33, 10.33, 2.22], "Al45": [8.98, 8.81, 5.14], "Al46": [3.57, 0.42, 7.5], "Al47": [3.39, 4.56, 0.68], "Al48": [4.64, 7.42, 1.71], "N49": [1.4, 6.79, 7.15], "N50": [10.15, 3.0, 5.73], "N51": [7.06, 8.84, 4.82], "N52": [2.11, 2.83, 4.29], "N53": [2.14, 3.19, 0.93], "N54": [9.74, 4.83, 0.56], "N55": [3.16, 6.29, 1.48], "N56": [6.66, 8.75, 9.76], "N57": [10.15, 5.36, 7.97], "N58": [4.9, 3.92, 10.24], "N59": [5.91, 1.47, 0.71], "N60": [2.81, 8.33, 9.42], "N61": [4.21, 7.85, 6.32], "N62": [7.74, 9.84, 1.96], "N63": [6.2, 5.98, 4.72], "O64": [4.31, 3.71, 2.37], "O65": [7.42, 9.76, 7.37], "O66": [1.89, 8.7, 1.81], "O67": [4.75, -0.51, 8.6], "O68": [4.79, 9.22, 1.15], "O69": [10.84, 9.83, 8.81], "O70": [1.8, 3.84, 6.99], "O71": [7.35, 5.7, 9.3], "O72": [8.72, 5.33, 3.31], "O73": [2.31, 5.14, 9.49], "O74": [9.72, 8.23, 3.62], "O75": [10.38, 10.09, 1.11], "O76": [4.94, 2.91, 5.73], "O77": [0.61, 7.18, 10.34], "O78": [9.13, 6.86, 5.64], "O79": [7.71, 4.49, 6.58], "O80": [4.86, 6.79, 9.92], "O81": [5.05, 10.56, 6.09], "O82": [8.79, 0.1, 4.65], "O83": [4.45, 8.07, 3.44], "O84": [2.8, 10.04, 4.12], "O85": [5.85, 0.78, 3.61], "O86": [10.16, 8.96, 6.5], "O87": [1.85, 0.24, 0.53], "O88": [3.33, 1.58, 9.03], "O89": [7.06, 4.02, 2.12], "O90": [2.33, 9.75, 7.17], "O91": [3.51, 1.04, 2.34], "O92": [2.07, 7.37, 4.32], "O93": [0.46, 5.27, 4.8], "O94": [2.72, 1.62, 6.4], "O95": [0.7, 1.71, 8.53], "O96": [9.4, 0.74, 7.43], "O97": [7.26, 1.95, 5.84], "O98": [10.54, 3.45, 2.64], "O99": [5.31, 4.86, 7.5], "O100": [0.86, 0.83, 3.06], "O101": [0.33, 6.33, 2.46], "O102": [8.96, 7.67, 1.02], "O103": [6.68, 7.24, 7.11], "O104": [3.39, 5.18, 5.51], "O105": [10.62, 2.14, 0.23], "O106": [0.5, 0.65, 5.9], "O107": [8.19, 0.52, 9.65], "O108": [8.87, 3.16, 8.53], "O109": [6.04, 1.97, 8.24], "O110": [8.69, 1.96, 1.89], "O111": [9.06, 7.84, 8.43], "Cl112": [6.42, 7.02, 2.15]}}, "gap_in_hse06_ev": 4.67, "gap_in_r2scan_ev": 3.72, "levels": [{"charges": "+2/+1", "above_valence_edge_in_hse06_ev": 3.85, "below_conduction_edge_in_hse06_ev": 0.82, "above_valence_edge_in_r2scan_ev": 3.09, "notes_on_hse06": ["Here a carrier lies mainly on the film's atoms beyond the defect's first neighbours at charge +1, in a trap that the film has anyway or that the defect made."]}, {"charges": "+1/0", "above_valence_edge_in_hse06_ev": 4.21, "below_conduction_edge_in_hse06_ev": 0.46, "above_valence_edge_in_r2scan_ev": 3.54, "notes_on_hse06": ["Here a carrier lies mainly on the film's atoms beyond the defect's first neighbours at charge +1 and 0, in a trap that the film has anyway or that the defect made."]}, {"charges": "0/−1", "above_valence_edge_in_hse06_ev": 4.83, "below_conduction_edge_in_hse06_ev": -0.16, "above_valence_edge_in_r2scan_ev": 4.02, "notes_on_hse06": ["Here it lies above the conduction edge, so charge −1 is at best metastable.", "Here a carrier lies mainly on the film's atoms beyond the defect's first neighbours at charge 0 and −1, in a trap that the film has anyway or that the defect made."]}], "states_in_hse06": [{"charge": "+2", "unpaired_electrons": 0, "lowest_of_the_charges_tried_at_fermi_levels": "below 3.85 eV", "formation_energy_in_hse06_ev": -5.51, "formation_energy_in_r2scan_ev": -4.18, "correction_included_in_hse06_ev": 0.7, "bonds_of_the_added_Cl": "Al at 2.19, Al at 2.29 Å", "unpaired_electrons_tried_in_either_method": [0], "starts": {"HSE06": 1, "r²SCAN": 11}, "largest_force_ev_per_angstrom": 0.015, "relaxed_positions_of_atoms_that_moved_over_0.15_angstrom": {"Al1": [6.06, 8.83, 6.31], "Al4": [9.16, 4.73, 9.13], "Al9": [4.9, 2.34, 9.72], "Al10": [9.29, 8.95, 1.97], "Al12": [6.05, 7.38, 3.76], "Al13": [5.82, 3.41, 1.61], "Al14": [7.72, 5.84, 5.31], "Al15": [10.26, 1.27, 1.91], "Al17": [7.36, 10.09, 3.56], "Al18": [5.42, 4.2, 4.1], "Al19": [7.16, 7.96, 0.88], "Al22": [4.81, 8.8, 9.65], "Al24": [8.5, 3.6, 2.88], "Al26": [5.76, 5.37, 9.32], "Al27": [5.01, 6.16, 6.28], "Al30": [2.29, 6.88, 10.13], "Al32": [7.43, 7.13, 8.4], "Al33": [0.87, 9.37, 0.19], "Al36": [10.4, 6.66, 0.65], "Al37": [6.57, 0.51, 8.33], "Al43": [9.35, 3.97, 6.82], "Al46": [3.63, 0.48, 7.65], "Al47": [3.24, 4.68, 0.5], "Al48": [4.47, 7.66, 1.72], "N51": [7.05, 8.64, 4.66], "N54": [10.41, 5.03, 0.06], "N56": [6.15, 7.46, 9.7], "N57": [10.16, 5.35, 7.67], "N58": [4.87, 4.11, 10.41], "N59": [5.88, 1.66, 0.86], "N60": [3.3, 7.98, 9.26], "N62": [7.57, 9.69, 1.75], "N63": [5.97, 5.82, 4.68], "O64": [4.37, 3.76, 2.73], "O65": [7.39, 9.61, 7.39], "O67": [5.02, -0.26, 8.84], "O68": [4.83, 9.33, 1.05], "O69": [10.71, 9.93, 8.89], "O71": [7.54, 5.44, 8.95], "O72": [8.7, 5.22, 3.79], "O76": [5.03, 3.03, 5.51], "O77": [0.62, 7.48, 10.31], "O79": [7.71, 4.41, 6.33], "O80": [6.05, 6.95, 12.4], "O81": [5.21, 10.63, 6.29], "O85": [5.81, 0.64, 3.66], "O89": [6.75, 3.41, 3.24], "O90": [2.4, 9.79, 7.42], "O94": [2.85, 1.66, 6.49], "O97": [7.23, 1.86, 6.05], "O98": [10.36, 3.44, 2.67], "O103": [6.66, 7.09, 6.82], "O105": [10.47, 2.12, 0.33], "O106": [0.62, 0.61, 6.0], "O107": [7.99, 0.58, 9.59], "O108": [8.98, 3.11, 8.4], "O109": [5.97, 2.22, 8.29], "O110": [8.56, 1.72, 2.2], "Cl112": [7.81, 4.31, 0.92]}}, {"charge": "+1", "unpaired_electrons": 1, "carriers": "some trapped elsewhere in the film", "lowest_of_the_charges_tried_at_fermi_levels": "above 3.85 eV and below 4.21 eV", "formation_energy_in_hse06_ev": -1.65, "formation_energy_in_r2scan_ev": -1.1, "correction_included_in_hse06_ev": 0.18, "bonds_of_the_added_Cl": "Al at 2.19, Al at 2.28, Al at 2.65 Å", "atoms_with_most_spin": [{"atom": "Al26", "spin": 0.53, "from_the_added_atom_angstrom": 3.1, "bonds": "O at 1.82, O at 1.87, N at 1.89 Å"}], "other_minima": [{"uncorrected_energy_over_this_in_hse06_ev": 0.09, "unpaired_electrons": 1}], "unpaired_electrons_tried_in_either_method": [1], "starts": {"HSE06": 3, "r²SCAN": 24}, "largest_force_ev_per_angstrom": 0.036, "relaxed_positions_of_atoms_that_moved_over_0.15_angstrom": {"Al1": [6.03, 8.83, 6.32], "Al4": [9.05, 4.8, 9.14], "Al9": [4.87, 2.18, 9.7], "Al12": [6.09, 7.37, 3.73], "Al13": [5.8, 3.35, 1.57], "Al14": [7.77, 5.75, 5.23], "Al15": [10.3, 1.3, 1.9], "Al17": [7.37, 10.1, 3.63], "Al18": [5.43, 4.18, 4.09], "Al19": [7.28, 8.15, 0.92], "Al22": [4.85, 8.96, 9.71], "Al24": [8.5, 3.58, 2.83], "Al26": [5.57, 5.16, 9.19], "Al27": [5.04, 6.15, 6.3], "Al30": [2.37, 6.9, 10.11], "Al32": [7.32, 7.24, 8.5], "Al33": [0.9, 9.37, 0.18], "Al36": [10.43, 6.69, 0.65], "Al37": [6.59, 0.45, 8.46], "Al46": [3.59, 0.49, 7.63], "Al47": [3.25, 4.66, 0.48], "Al48": [4.53, 7.66, 1.68], "N51": [7.06, 8.62, 4.68], "N54": [10.32, 5.06, 0.07], "N55": [3.19, 6.39, 1.36], "N56": [6.52, 8.29, 9.69], "N57": [10.15, 5.35, 7.7], "N58": [4.81, 3.91, 10.38], "N59": [5.9, 1.59, 0.87], "N60": [3.36, 8.09, 9.29], "N63": [6.01, 5.8, 4.67], "O64": [4.37, 3.77, 2.71], "O67": [4.92, -0.08, 8.85], "O68": [4.75, 9.39, 1.13], "O69": [10.72, 9.9, 8.88], "O71": [7.4, 5.53, 9.01], "O72": [8.74, 5.2, 3.74], "O76": [5.0, 2.98, 5.44], "O77": [0.68, 7.47, 10.3], "O79": [7.74, 4.39, 6.32], "O80": [6.13, 7.03, 12.35], "O81": [5.13, 10.58, 6.24], "O85": [5.8, 0.62, 3.68], "O88": [3.27, 1.69, 9.11], "O89": [6.75, 3.39, 3.22], "O90": [2.37, 9.79, 7.4], "O97": [7.22, 1.86, 5.97], "O98": [10.37, 3.44, 2.67], "O99": [5.33, 4.68, 7.45], "O103": [6.55, 7.13, 6.93], "O107": [8.04, 0.6, 9.63], "O109": [6.02, 2.16, 8.28], "O110": [8.6, 1.76, 2.19], "Cl112": [7.75, 4.32, 0.91]}}, {"charge": "0", "unpaired_electrons": 0, "carriers": "some trapped elsewhere in the film", "lowest_of_the_charges_tried_at_fermi_levels": "above 4.21 eV", "formation_energy_in_hse06_ev": 2.55, "formation_energy_in_r2scan_ev": 2.45, "bonds_of_the_added_Cl": "Al at 2.20, Al at 2.25, Al at 2.62 Å", "trapped_pairs": [{"what": "a pair of electrons", "mainly_on": [{"atom": "Al26", "share": 0.39, "from_the_added_atom_angstrom": 3.3, "bonds": "O at 1.82, N at 1.94, O at 2.00 Å"}]}], "unpaired_electrons_tried_in_either_method": [0, 2], "starts": {"HSE06": 1, "r²SCAN": 43}, "largest_force_ev_per_angstrom": 0.022, "relaxed_positions_of_atoms_that_moved_over_0.15_angstrom": {"Al1": [6.05, 8.83, 6.26], "Al4": [8.99, 4.85, 9.11], "Al12": [6.07, 7.32, 3.7], "Al13": [5.8, 3.37, 1.52], "Al14": [7.67, 5.91, 5.38], "Al17": [7.4, 10.08, 3.61], "Al18": [5.42, 4.16, 4.06], "Al19": [7.23, 8.19, 0.88], "Al22": [4.73, 8.93, 9.71], "Al24": [8.49, 3.64, 2.84], "Al26": [5.4, 5.23, 9.0], "Al27": [5.02, 6.07, 6.4], "Al29": [6.88, 3.19, 7.26], "Al31": [2.92, 8.01, 7.6], "Al32": [7.29, 7.29, 8.47], "Al33": [1.07, 9.31, 0.07], "Al36": [10.38, 6.64, 0.66], "Al37": [6.55, 0.14, 8.69], "Al41": [0.66, 9.99, 7.23], "Al43": [9.45, 4.07, 6.75], "Al47": [3.27, 4.63, 0.52], "Al48": [4.44, 7.71, 1.72], "N51": [7.08, 8.58, 4.63], "N54": [10.27, 5.02, 0.05], "N56": [6.53, 8.5, 9.63], "N57": [10.18, 5.36, 7.73], "N59": [5.9, 1.57, 0.84], "N60": [3.09, 8.26, 9.41], "N63": [5.95, 5.79, 4.67], "O64": [4.36, 3.81, 2.62], "O66": [2.03, 8.74, 1.84], "O67": [4.8, -0.22, 8.74], "O68": [4.76, 9.41, 1.13], "O71": [7.36, 5.61, 9.04], "O72": [8.68, 5.26, 3.75], "O76": [4.82, 2.89, 5.19], "O77": [0.64, 7.41, 10.35], "O79": [7.84, 4.45, 6.31], "O80": [6.05, 7.06, 12.29], "O82": [8.68, 0.0, 4.7], "O85": [5.85, 0.62, 3.66], "O89": [6.74, 3.4, 3.16], "O95": [0.63, 1.82, 8.61], "O98": [10.35, 3.53, 2.67], "O99": [5.51, 4.36, 7.4], "O103": [6.71, 7.06, 6.8], "O104": [3.49, 5.16, 5.63], "O105": [10.41, 2.16, 0.31], "O108": [8.7, 3.17, 8.31], "O109": [6.14, 1.93, 8.39], "O110": [8.64, 1.73, 2.22], "Cl112": [7.76, 4.23, 0.84]}}, {"charge": "−1", "unpaired_electrons": 1, "carriers": "some trapped elsewhere in the film", "formation_energy_in_hse06_ev": 7.38, "formation_energy_in_r2scan_ev": 6.47, "correction_included_in_hse06_ev": 0.38, "bonds_of_the_added_Cl": "Al at 2.21, Al at 2.25, Al at 2.61 Å", "atoms_with_most_spin": [{"atom": "Al48", "spin": 0.27, "from_the_added_atom_angstrom": 4.7, "bonds": "O at 1.81, O at 1.85, N at 1.91, O at 1.92 Å"}, {"atom": "Al22", "spin": 0.15, "from_the_added_atom_angstrom": 5.7, "bonds": "O at 1.81, N at 1.88, O at 1.88, N at 1.93 Å"}, {"atom": "Al27", "spin": 0.12, "from_the_added_atom_angstrom": 5.8, "bonds": "O at 1.96, N at 1.98, O at 1.99, N at 1.99, O at 2.12 Å"}], "trapped_pairs": [{"what": "a pair of electrons", "mainly_on": [{"atom": "Al26", "share": 0.39, "from_the_added_atom_angstrom": 3.3, "bonds": "O at 1.82, N at 1.95, O at 2.00 Å"}]}], "unpaired_electrons_tried_in_either_method": [1], "starts": {"HSE06": 1, "r²SCAN": 45}, "largest_force_ev_per_angstrom": 0.033, "relaxed_positions_of_atoms_that_moved_over_0.15_angstrom": {"Al1": [6.02, 8.86, 6.28], "Al4": [8.96, 4.88, 9.14], "Al12": [6.06, 7.33, 3.74], "Al13": [5.8, 3.37, 1.55], "Al14": [7.67, 5.88, 5.39], "Al17": [7.39, 10.08, 3.62], "Al18": [5.43, 4.16, 4.1], "Al24": [8.5, 3.64, 2.85], "Al26": [5.39, 5.29, 9.05], "Al27": [5.01, 6.1, 6.43], "Al29": [6.87, 3.15, 7.33], "Al32": [7.31, 7.36, 8.49], "Al43": [9.43, 4.07, 6.79], "Al47": [3.26, 4.62, 0.53], "Al48": [4.54, 7.57, 1.61], "N51": [7.05, 8.6, 4.66], "N54": [10.27, 5.02, 0.06], "N56": [6.6, 8.63, 9.64], "N57": [10.16, 5.37, 7.75], "N59": [5.92, 1.58, 0.86], "N63": [5.95, 5.79, 4.72], "O64": [4.37, 3.8, 2.66], "O67": [4.73, -0.39, 8.72], "O68": [4.76, 9.43, 1.18], "O71": [7.35, 5.69, 9.1], "O72": [8.68, 5.24, 3.79], "O76": [4.83, 2.9, 5.23], "O77": [0.65, 7.36, 10.34], "O79": [7.81, 4.45, 6.36], "O80": [6.19, 7.03, 12.37], "O82": [8.67, 0.01, 4.72], "O85": [5.86, 0.64, 3.68], "O89": [6.75, 3.4, 3.18], "O95": [0.64, 1.83, 8.62], "O98": [10.36, 3.56, 2.69], "O99": [5.52, 4.34, 7.5], "O103": [6.68, 7.08, 6.84], "O104": [3.48, 5.16, 5.65], "O105": [10.42, 2.16, 0.31], "O108": [8.68, 3.18, 8.35], "O109": [6.13, 1.83, 8.42], "O110": [8.67, 1.74, 2.23], "Cl112": [7.76, 4.24, 0.86]}}]}